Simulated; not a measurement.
{"formula": "Bi3SbTe6", "space_group": "P2_1/m", "property": "band gap", "method": {"name": "HSE06, without phonons or spin–orbit coupling, but for the values that name the coupling", "program": "dft", "known_error": "In our tests on 56 compounds of Tl, Pb or Bi, HSE06 without spin–orbit coupling missed the measured gap by 0.5 eV on average, and was usually too wide."}, "notes": ["HSE06's band edges were sought on its k-mesh, at points where the ground state's bands lie at or near their edges, and where its own levels pointed to a narrower gap. So a place that symmetry doesn't fix is usually taken from those bands, and is only rough.", "The change that spin–orbit coupling makes to the gap is from HSE06 made self-consistent with it.", "The gap with the coupling is the one to compare with measurement.", "In our tests on 16 gaps under 4 eV, HSE06 with the coupling was 0.2 eV narrower than measured on average, and it can be 1 eV narrower in an ionic crystal.", "Coordinates of k are in the reciprocal axes of the conventional cell.", "The remaining notes are on the crystal's structure and ground state.", "The ground state's band edges weren't searched for again with spin–orbit coupling, so its gap with that may be too wide. The ground state's two gaps alone don't show whether spin–orbit coupling has inverted the bands."], "caution": "Some of these results are doubtful; see the notes after them.", "values": {"band_gap_eV": 0.95, "gap_type": "indirect", "valence_top_at": "near k = (0.49, 0.15, −0.39)", "conduction_bottom_at": "near k = (0, 0, 0.17)", "least_direct_gap_eV": 1.0, "least_direct_gap_at": "near k = (0.12, 0, 0.09)", "band_gap_with_spin_orbit_eV": 0.51, "gap_type_with_spin_orbit": "direct, or nearly so", "least_direct_gap_with_spin_orbit_eV": 0.51}, "structure": {"cell": {"a": 13.019, "b": 4.34, "c": 13.323, "beta": 109.01}, "sites": [["Bi", "2e", 0.0502, 0.25, 0.3321], ["Bi", "2e", 0.424, 0.25, 0.8574], ["Bi", "2e", 0.6513, 0.25, 0.5651], ["Sb", "2e", 0.816, 0.25, 0.0295], ["Te", "2e", 0.0264, 0.25, 0.8834], ["Te", "2e", 0.2411, 0.25, 0.2613], ["Te", "2e", 0.388, 0.25, 0.0692], ["Te", "2e", 0.4337, 0.25, 0.6124], ["Te", "2e", 0.7548, 0.25, 0.2152], ["Te", "2e", 0.8688, 0.25, 0.5078]], "relaxed_in": "r²SCAN+rVV10", "starting_structure": "a calculated one from the Alexandria database"}, "ground_state": {"method": "r²SCAN+rVV10", "program": "dft", "energy_above_hull_meV_per_atom": 43, "band_gap_eV": 0.75, "band_gap_with_spin_orbit_eV": 0.4, "magnetic_order": "none"}, "notes_on_the_results": {"notes": ["In so narrow a gap the coupling may have inverted the bands, which this calculation doesn't check."]}, "run_times": {"this_property": ["HSE06 single point with band energies, 3 runs (20 atoms): from 44 s (15 k-points, bands at 9 k-points) to 95 s (18 k-points, bands at 9 k-points) on 32 vCPUs (AMD EPYC), summing to 3.6 min.", "HSE06+SOC single point with band energies (20 atoms, 15 k-points, bands at 4 k-points): 15 min on 8 vCPUs (AMD EPYC).", "Together these used 3.9 vCPU-hours."]}}